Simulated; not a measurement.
{"material": "amorphous Si₅₄Mg₄₆ oxynitride with 38% N", "nominal_atomic_percent": {"Mg": 20.05, "N": 21.44, "O": 34.97, "Si": 23.54}, "how_its_cells_were_made": "The learned potential PET-MAD-S 1.6 cooled 6 melts of about 101 atoms (starting temperature 3700 to 3900 K) at 81 to 85 K/ps, with its pressure corrected to DFT's, to 45% of their starting temperature, and then to 300 K in a few ps. VASP, in r²SCAN+rVV10 without spin, then relaxed each glass's atoms and volume at 0 K. Springs kept the hot anions from pairing. So fast a quench leaves more disorder than a real glass has, and the composition may really crystallise or unmix.", "cell": "Number 1 of 6. One cell's values scatter about the glass's.", "atoms_in_the_cell": {"Mg": 20, "N": 22, "O": 35, "Si": 24}, "structure": {"method": "A learned potential's quench, last relaxed in r²SCAN+rVV10 by our DFT code.", "cubic_cell_side_angstrom": 10.5, "positions_angstrom": {"Mg": [[0.61, 6.63, 9.74], [2.37, 3.08, 9.37], [7.7, 1.01, 8.71], [7.05, 3.89, 7.01], [6.21, 0.87, 1.6], [4.44, 2.45, 7.09], [2.46, 8.68, 0.08], [5.17, 8.54, 2.86], [9.73, 9.28, 4.52], [8.37, 1.97, 4.15], [4.02, 2.91, 1.85], [1.23, 0.59, 5.86], [0.62, 3.65, 2.66], [2.66, 5.49, 8.3], [7.47, 3.29, 1.56], [4.74, 6.47, 5.29], [2.31, 8.26, 4.51], [7.7, 6.34, 0.19], [5.83, 9.34, 9.13], [10.5, 7.47, 2.15]], "N": [[3.82, 9.29, 8.65], [6.03, 6.95, 3.78], [3.61, 4.6, 9.86], [1.31, 10.3, 8.13], [5.58, 3.02, 0.43], [8.09, 8.43, 0.39], [3.76, 1.62, 8.92], [8.65, 7.96, 3.2], [2.53, 4.4, 1.93], [9.54, 8.5, 8.3], [7.4, 5.24, 2.06], [3.3, 0.67, 6.39], [9.54, 0.27, 9.98], [3.58, 9.77, 3.76], [6.44, 5.25, 9.36], [1.75, 7.46, 8.07], [0.71, 2.56, 6.46], [4.78, 4.4, 3.55], [7.75, 8.23, 5.78], [1.89, 4.02, 4.38], [7.19, 9.99, 7.52], [4.88, 5.79, 1.21]], "O": [[9.44, 1.3, 7.71], [8.43, 2.92, 5.88], [4.22, 1.03, 1.7], [6.07, 5.68, 6.66], [0.63, 8.96, 5.96], [9.2, 3.87, 8.04], [3.11, 6.47, 3.94], [0.24, 1.65, 1.79], [9.5, 10.05, 2.06], [3.63, 7.95, 6.09], [9.39, 5.7, 9.99], [0.31, 8.36, 0.18], [8.39, 5.73, 4.57], [6.84, 7.62, 8.38], [0.45, 0.62, 4.09], [8.04, 1.49, 1.37], [2.22, 6.74, 0.46], [10.22, 5.59, 2.47], [9.33, 3.14, 0.09], [0.85, 8.82, 3.23], [1.87, 10.33, 1.54], [2.99, 4.0, 6.99], [6.24, 2.42, 8.3], [9.13, 3.49, 3.15], [4.17, 1.86, 4.23], [0.82, 2.08, 9.49], [0.97, 4.65, 9.18], [6.56, 2.39, 3.3], [8.32, 0.19, 4.94], [6.7, 9.68, 2.39], [4.01, 8.95, 1.29], [5.72, 3.1, 5.82], [4.32, 6.72, 8.25], [5.71, 10.36, 5.23], [6.14, 0.54, 10.04]], "Si": [[5.93, 6.25, 8.15], [7.66, 7.2, 4.35], [1.86, 3.57, 5.92], [8.14, 9.04, 2.01], [3.12, 0.24, 8.07], [5.39, 2.96, 4.27], [9.51, 1.54, 0.73], [8.81, 5.09, 3.09], [3.02, 4.91, 3.5], [3.18, 5.49, 0.78], [0.15, 0.86, 8.8], [5.83, 5.62, 2.66], [7.16, 9.97, 5.8], [5.25, 4.63, 10.37], [3.4, 10.22, 2.12], [7.97, 8.47, 7.49], [0.66, 8.71, 7.57], [5.33, 1.91, 9.61], [3.38, 7.97, 7.68], [9.63, 2.74, 6.9], [9.43, 9.02, 10.05], [9.9, 4.25, 9.49], [4.16, 0.34, 4.94], [0.55, 10.47, 2.59]]}}, "density": {"method": "The volume that VASP's r²SCAN+rVV10 gave after the learned potential's quench.", "known_error": "It was 4% from the measured density (root mean square) in 45 oxide glasses and dense films.", "g_per_cm3": 2.91}, "thermal_conductivity": {"method": "Calculated by the harmonic theory of Allen and Feldman, in r²SCAN+rVV10 without spin, by our plane-wave PAW DFT code. That relaxed the cell's atoms again at its volume, to 0.003 eV/Å, and found its force constants by perturbation theory, at 500 eV and Γ. They were interpolated to 4×4×4 wavevectors, with the long-ranged forces of the Born charges. A mode's diffusivity sums its couplings to the others by the heat flux, and we gave that sum's delta function a Gaussian's standard deviation of 1.5 meV, which is four spacings of the lower half of the modes. The modes have Bose–Einstein statistics, and the structure is frozen at every temperature. Anharmonicity, the long free paths of sound waves, any electrons' heat and a film's interfaces are left out.", "known_error": "It usually reads low, and it failed its check on films. For about 55 bulk oxide glasses at room temperature, it gave a median 0.8 of the measured value, and 0.65 to 1.1 for eight in ten. About a quarter of those were measured as diffusivities, which we multiplied by our own heat capacities. For 19 oxide and nitride films the median was 0.8 too, but that range was 0.5 to 1.6, and it predicted the changes between one laboratory's films no better than assuming none. In–Zn and In–Ga–Zn oxides read 0.45 to 0.75, and no oxide of Hf or Zr could be checked. Other temperatures are nearly unchecked, and the cold values can be much lower still, as Si₃N₄'s was at 100 K.", "cautions": ["Some of these results are doubtful; see the notes after them."], "at_300_k_w_per_m_k": 1.25, "along_x_y_and_z_at_300_k_w_per_m_k": [1.3, 1.23, 1.22], "by_temperature_w_per_m_k": {"100 K": 0.533, "150 K": 0.81, "200 K": 1.01, "250 K": 1.15, "300 K": 1.25, "400 K": 1.38, "500 K": 1.46, "600 K": 1.51}, "notes_on_the_results": {"cautions": ["In this cell, halving or doubling the Gaussian changes the value at 100 K by 10%."]}}, "dielectric_response": {"method": "Perturbation theory in r²SCAN+rVV10 by our DFT code, on a shifted 2×2×2 mesh, with the ions' part from the harmonic modes at Γ. One soft mode can dominate that part in a cell.", "known_error": "These weren't themselves checked against measurements. In 356 oxide cells both constants were a median 2% above those of a method in VASP, whose static constant erred by about 25% against measured oxides. That one was 1.6 to 1.8 times too high for five of nine films with much La or Zr, and only 0.4 to 0.6 of the four highest measured constants, those of Nb₂O₅, SrTa₂O₆, LaLuO₃ and a bismuth borate.", "electronic_dielectric_constant": 3.13, "static_dielectric_constant": 9.54, "mean_born_charges_e": {"Mg": 2.07, "N": -2.23, "O": -1.87, "Si": 3.05}}, "run_times": ["r²SCAN+rVV10 relaxation, perturbation theory with a field and Allen–Feldman sums in our DFT code (101 atoms): 367 s on 16 vCPUs (AMD EPYC)."]}